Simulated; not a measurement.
{"formula": "Zr3TiN", "space_group": "Pm-3m", "property": "optical response and colour of a metal", "method": {"name": "r²SCAN", "program": "dft", "known_error": "In our tests on 21 metals, its reflectance near 633 nm missed the measured one by 4 percentage points in the median, but by 19 to 28 in copper, TiN and AuAl₂, and in an earlier test by 38 in VN."}, "notes": ["The spectrum is that of independent particles, without local fields or spin–orbit coupling. The free electrons' damping isn't calculated, but taken as 0.1 eV. The transitions between bands are smeared by 0.1 eV, and their lifetimes, which would smooth peaks and dips, are left out.", "A reflectance is a flat surface's at normal incidence, and the colour is that of its mirror reflection in daylight. They and ε are means over polarisations. The film is free-standing and has that mean ε, and the sunlight is AM1.5G. The sphere is far smaller than the wavelength, and a value for a range is a mean over photon energy. The dip is the lowest clear local minimum from 390 to 750 nm, and its place is only rough.", "These are the figures of the magnetic order that is given, and can change much with that order. The plasma energy and colour can be far off if the moments are false.", "The lowest plasmon is taken as the first energy at which ε₁ rises through zero with an ε₂ under 2, or under 5 if that zero is sharp. The strongest peak of energy loss can lie far higher. Over 8 eV ε₁ often grazes zero, so the plasmon can be many eV wide, and another zero could have counted. Its energy hasn't been tested against measurement.", "The remaining notes are on the crystal's structure and ground state.", "r²SCAN can give a metal moments that are too large, or that the real one lacks, and can choose the wrong order."], "values": {"unscreened_plasma_energy_of_free_electrons_eV": 3.09, "lowest_plasmon_eV": 16.77, "interband_onset_eV": null, "reflectance_percent": {"450 nm": 46, "550 nm": 50, "633 nm": 51, "650 nm": 52}, "permittivity_at_633_nm": {"ε1": -0.64, "ε2": 16}, "dip_in_reflectance": {"wavelength_nm": 460, "reflectance_percent": 46}, "interband_ε2": {"0.5 eV": 56, "0.75 eV": 54, "1 eV": 41, "1.25 eV": 32, "1.5 eV": 24, "2 eV": 16, "3 eV": 16, "5 eV": 6.5}, "plasmonic_quality_−ε1/ε2_at_633_nm": 0.04, "colour_CIELAB": {"L*": 76, "a*": 0, "b*": 2, "C*": 2}, "sunlight_absorbed_by_an_opaque_piece_percent": 43, "daylight_through_a_10_nm_film_percent": 28, "absorption_of_a_small_sphere_in_water_um2_per_um3": {"400 to 700 nm": 16, "700 to 1350 nm": 5.3}, "mean_interband_ε2_from_800_to_2500_nm": 41}, "structure": {"cell": {"a": 4.505}, "sites": [["Zr", "3c", 0, 0.5, 0.5], ["Ti", "1a", 0, 0, 0], ["N", "1b", 0.5, 0.5, 0.5]], "relaxed_in": "r²SCAN", "starting_structure": "a calculated one from the Alexandria database"}, "ground_state": {"method": "r²SCAN", "program": "dft", "energy_above_hull_meV_per_atom": 77, "magnetic_order": "antiferromagnetic"}, "notes_on_the_results": {"notes": ["The mean ε₁ first rises through zero at 0.46 eV, but with an ε₂ of 66 that is too damped to count as a plasmon. The lowest zero that is sharp, or has little loss, is the plasmon at 16.77 eV.", "The mean ε₂ of the transitions between bands is already over 1 at 0.3 eV, the lowest energy that is looked at, so no onset is given. A clear window, in which it stays under 1 just above the plasmon, is looked for only where the plasmon lies under 5 eV.", "The absorption of a small sphere of it in water has no strong, clear peak between 0.5 and 5 eV, but rises to 81 μm² per μm³ by 5 eV. The sphere's plasmon needs ε₁ near −3.5 and a small ε₂."]}, "run_times": {"this_property": ["r²SCAN single point with independent-particle optics (10 atoms, 8×8×8 k-mesh, 149 bands, k·p interpolation between the k-points, spin-polarised): 1.7 min on 4 vCPUs (AMD EPYC)."]}}